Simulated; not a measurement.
{"formula": "Ba4GdSbO8", "space_group": "Cmmm", "property": "electric field gradients and quadrupole couplings", "method": {"name": "r²SCAN", "program": "dft", "known_error": "In our tests on 74 crystals, none a known magnet or with a U, 83 quadrupole couplings lay typically 10% from the measured ones, but small ones can be far off, and in four salts with nearly degenerate d orbitals Fe's Mössbauer splittings were mostly 1.6 to 3 times too large."}, "notes": ["The gradients are for atoms at rest. Vzz is the tensor's principal value of largest size. A coupling is the size of eQVzz/h, for the isotope's tabulated quadrupole moment Q (Stone, IAEA, INDC(NDS)-0833, 2021). A site's number counts its element's sites in the structure's order.", "Spin–orbit coupling is left out, which can move the gradients at and beside Gd and Sb. In our tests it moved some heavy elements' by next to nothing, and Bi's in Bi₂Se₃ by over half.", "The gradient at Gd is less sure than the known error says: in our tests on three metals, Gd's was 0.4 to 1.6 times the measured one.", "The gradients are those of the magnetic state, whose order, uneven filling of the orbitals or slight distortion can give a site a gradient or an asymmetry that the structure's symmetry forbids. Where it makes a site's atoms differ, the largest is given. An NQR line leaves out the hyperfine field of that order, which would split it.", "The remaining notes are on the crystal's structure and ground state.", "The gap in r²SCAN is typically 20 to 30% too narrow, by our tests.", "r²SCAN can choose the wrong magnetic order, or give one to a crystal that really has none."], "caution": "The crystal's structure or ground state is in some doubt; see the notes after the results.", "values": {"sites": {"Ba1": {"Vzz_1e21_V_per_m2": -11.0, "asymmetry": 0.05, "isotope": "137Ba", "quadrupole_coupling_size_MHz": 62.7, "highest_NQR_line_MHz": 31.3}, "Ba2": {"Vzz_1e21_V_per_m2": -3.67, "asymmetry": 0.02, "isotope": "137Ba", "quadrupole_coupling_size_MHz": 20.9, "highest_NQR_line_MHz": 10.5}, "Gd": {"Vzz_1e21_V_per_m2": -12.1, "asymmetry": 0.33, "isotope": "155Gd", "quadrupole_coupling_size_MHz": 372, "highest_NQR_line_MHz": 189}, "Sb": {"Vzz_1e21_V_per_m2": 1.4, "asymmetry": 0.67, "Vzz_axis": "along b (towards a neighbouring O)", "isotope": "121Sb", "quadrupole_coupling_size_MHz": 18.4, "highest_NQR_line_MHz": 5.14}, "O1": {"Vzz_1e21_V_per_m2": -4.21, "asymmetry": 0.15, "isotope": "17O", "quadrupole_coupling_size_MHz": 2.61, "highest_NQR_line_MHz": 0.778}, "O2": {"Vzz_1e21_V_per_m2": 7.0, "asymmetry": 0.05, "isotope": "17O", "quadrupole_coupling_size_MHz": 4.34, "highest_NQR_line_MHz": 1.3}, "O3": {"Vzz_1e21_V_per_m2": 6.32, "asymmetry": 0.07, "isotope": "17O", "quadrupole_coupling_size_MHz": 3.91, "highest_NQR_line_MHz": 1.17}}}, "structure": {"cell": {"a": 5.972, "b": 13.518, "c": 6.008}, "sites": [["Ba", "4i", 0, 0.3533, 0], ["Ba", "4j", 0, 0.1486, 0.5], ["Gd", "2a", 0, 0, 0], ["Sb", "2c", 0.5, 0, 0.5], ["O", "4i", 0, 0.1681, 0], ["O", "4j", 0, 0.3493, 0.5], ["O", "8o", 0.2633, 0, 0.2693]], "relaxed_in": "r²SCAN", "starting_structure": "a guess, made by putting other elements into another crystal's structure, and relaxing or resizing it with learned potentials"}, "ground_state": {"method": "r²SCAN", "program": "dft", "energy_above_hull_meV_per_atom": 0, "magnetic_order": "ferromagnetic", "kind_of_order_is_decided_in_this_method": false}, "notes_on_the_results": {"notes": ["By Löwdin's projections, Sb's p orbital along the axis of Vzz holds 0.61 electrons, and the two across it 0.60 each on average. These counts move charge from anions to cations, so they compare only between sites with like neighbours, and to about 0.03 electron. In our tests an imbalance of under 0.2 electron followed the gradient poorly.", "The remaining notes are on the crystal's structure and ground state.", "The magnetic order is undecided, since the lowest states are too close to rank with confidence.", "The gap depends on the order: in r²SCAN and on the same k-points, another state, with opposed spins and no net moment, has a gap that is 0.05 eV wider."]}, "run_times": {"this_property": ["r²SCAN single point with electric field gradients (14 atoms, 192 k-points, spin-polarised): 30 s on 16 vCPUs (Intel Xeon).", "r²SCAN single point (14 atoms, 192 k-points, spin-polarised): 38 s on 16 vCPUs (Intel Xeon).", "Together these used 18 vCPU-minutes."]}}